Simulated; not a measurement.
{"material": "NiGa on CdZnTe₂(001)", "family": "semiconductors under one contact", "design": {"semiconductor": "CdZnTe2", "face": "(001)", "contact": "NiGa"}, "name": "NiGa on CdZnTe₂(001)", "semiconductor": "CdZnTe2", "semiconductor_face": "(001)", "contact": "NiGa", "contact_structure": "CsCl type", "contact_space_group": "Pm-3m", "spin": "none, so any magnetic order is left out", "terminating_element": null, "segregated_element": null, "method": "Periodic cells of alternating semiconductor and contact, each with two interfaces and its own orientation of the contact, which takes the strain. The learned potential PET-MAD chose each cell's endings and arrangement. Our DFT code then relaxed all but the semiconductor's middle in r²SCAN (PAW, 480 eV). A barrier joins r²SCAN's Fermi level to the bulk's HSE06 band edges through the electrostatic potential in that middle, with spin–orbit coupling in the valence edge. It and the interface energy are means of the cell's two interfaces. The interface energy is against the bulk semiconductor and the strained contact, whose strain energy is the learned potential's, at the chemical potentials given, which are in the middle of any range that is left free, and against the pure element for any added atoms. That with no reservoir has each cell at the potentials that favour it least, of those that the two crystals allow with the difference between the two mixed elements held as given. A relaxation has settled once its forces are under 0.12 eV/Å and the next step promises under 0.03 eV, or once they are under 0.35 eV/Å and two steps have gained under 0.03 eV.", "check_against_measurements": {"summary": "The calculated electron barriers were compared with 84 published values, for cleanly laid metals and a few silicides on 16 semiconductors, and their difference between two semiconductors under one contact was 0.42 eV off (root mean square), or 0.38 eV without two partly finished cases. Diamond, SiC, GaN and ZnO were then set aside, as their barriers had been 0.6 to 1.2 eV off in separate checks of changing the contact, and on the other eleven it was 0.30 eV off, against 0.58 eV for predicting none, with barriers that were 0.16 eV too low on average, and nearly 0.4 eV on ZnS, ZnTe and CdTe. The difference between two contacts on one III–V crystal was worse than predicting none, and so was that between two nitrides or other such compounds on Si or Ge. On Ge, counting a later comparison, six of the seven contacts that were calculated under 0.35 eV measure 0.49 to 0.60. The ordered alloys, InAs, GaSb, AlSb, AlP, BP, BAs, BeTe, CdSe, the polar faces of CdS, compound contacts on any of these but Si and Ge, hole barriers, interface energies and the effect of changing the face are unchecked.", "properties": {"electron barrier": {"bar": "missed, with an error in a change of 0.42 eV, against a bar of 0.40 and 1.50 for predicting no change, once two partly finished cases are counted", "least_change_taken_as_resolved": "0.45 eV"}}, "failed": {"a barrier's change between two contacts on one III–V crystal": "an error in a change of 0.22 eV, against a bar of 0.40 and 0.17 for predicting no change", "a barrier's change between two nitrides or other such compounds on Si or Ge": "an error in a change of 0.36 eV, against a bar of 0.40 and 0.26 for predicting no change"}}, "notes": ["every interface is clean and at 0 K; the search lets the outer 3 to 4 Å of each crystal mix, which for a reactive metal can take up most or all of the contact, as that may be only 11 Å thick", "the search is short and can miss the lowest arrangement, and the barriers have no image lowering or band bending", "the k-mesh is shifted to leave out the zone's centre, so states at a band's very edge aren't sampled; a negative barrier means that the Fermi level lies in the band, and its size is rough", "VASP supplied the band edges' small steps from the k-mesh to the true extrema, and the spin–orbit shift", "the two mixed elements' chemical potentials differ as the energies of formation of CdTe and ZnTe do, or as nearly as the contact allows", "CdZnTe₂ is an ordered crystal, which stands for the alloy with equal parts", "a parent compound's calculated gap is 0.2 to 0.4 eV too narrow, so this crystal's is probably narrower than the real alloy's"], "caution": "Some of these results are doubtful; see the notes after them.", "electron_barrier_eV": 0.71, "hole_barrier_eV": 0.77, "hse06_band_gap_eV": 1.48, "interface_energy_J_per_m2": 1.07, "interface_energy_with_no_reservoir_J_per_m2": 1.29, "values_are": "means over the cells", "cells_without_a_result": 0, "barrier_standard_error_eV": 0.1, "barrier_standard_error_is": "from these cells' scatter", "chemical_potentials_against_the_elements_eV": {"Cd": -0.56, "Zn": -0.56, "Te": -0.56, "Ni": -0.36, "Ga": -0.36}, "cells": [{"contact_face": "(100)", "contact_strains_percent": [-1.8, -1.8], "area_angstrom2": 39.9, "formula": "Cd9Ga24Ni23Te18Zn8", "electron_barrier_eV": 0.61, "hole_barrier_eV": 0.87, "interface_energy_J_per_m2": 1.05, "rough_electron_barriers_at_the_semiconductors_upper_and_lower_faces_from_the_field_in_its_middle_eV": [0.51, 0.7], "k_mesh": [4, 4, 1], "largest_force_eV_per_angstrom": 0.033, "relaxation_settled": true, "thickest_mixed_layer_angstrom": 0.7, "contact_atoms": 47, "contact_atoms_over_3.6_angstrom_from_the_semiconductors": 32, "structure_from_the_learned_potential": {"lattice_angstrom": [[4.468, 4.468, 0.0], [-4.468, 4.468, 0.0], [-3.08, -0.793, 43.044]], "species": ["Ni", "Ni", "Ni", "Ni", "Ni", "Ga", "Ga", "Ga", "Ga", "Ga", "Ni", "Ni", "Te", "Te", "Cd", "Cd", "Te", "Te", "Zn", "Zn", "Te", "Te", "Cd", "Cd", "Te", "Te", "Zn", "Zn", "Te", "Te", "Cd", "Cd", "Te", "Te", "Zn", "Zn", "Te", "Te", "Cd", "Cd", "Te", "Te", "Zn", "Zn", "Te", "Te", "Ni", "Cd", "Ga", "Ga", "Ga", "Ga", "Ni", "Ni", "Ni", "Ni", "Ni", "Ga", "Ga", "Ga", "Ga", "Ga", "Ni", "Ni", "Ni", "Ni", "Ni", "Ga", "Ga", "Ga", "Ga", "Ga", "Ni", "Ni", "Ni", "Ni", "Ni", "Ga", "Ga", "Ga", "Ga", "Ga"], "cartesian_positions_angstrom": [[-0.95, 2.11, -17.252], [0.899, 7.529, -17.257], [2.641, 3.89, -17.233], [-2.756, 5.659, -17.216], [-0.079, 4.84, -17.147], [1.704, 5.832, -15.768], [0.803, 2.893, -15.748], [-1.831, 3.902, -15.727], [-0.003, 0.321, -15.677], [-0.906, 6.598, -15.598], [2.539, 4.011, -14.668], [0.029, 4.692, -14.361], [-2.134, 4.513, -12.96], [1.782, 4.514, -12.457], [-2.146, 2.435, -11.061], [-2.202, 6.614, -11.02], [0.044, 6.721, -9.326], [0.019, 2.209, -9.286], [-0.013, -0.017, -7.819], [0.013, 4.473, -7.843], [2.234, 4.468, -6.376], [-2.234, 4.468, -6.376], [2.234, 2.234, -4.653], [2.234, 6.702, -4.653], [0.0, 6.702, -2.929], [0.0, 2.234, -2.929], [0.0, 0.0, -1.464], [0.0, 4.468, -1.464], [2.234, 4.468, 0.0], [-2.234, 4.468, 0.0], [2.234, 2.234, 1.724], [2.234, 6.702, 1.724], [0.0, 6.702, 3.447], [0.0, 2.234, 3.447], [0.0, 0.0, 4.912], [0.0, 4.468, 4.912], [2.234, 4.468, 6.376], [-2.234, 4.468, 6.376], [2.243, 2.234, 8.092], [2.24, 6.702, 8.079], [-0.005, 2.205, 9.827], [0.016, 6.714, 9.831], [0.005, 4.456, 11.231], [0.004, 8.929, 11.312], [-2.178, 4.544, 12.751], [2.184, 4.37, 12.752], [-2.238, 6.689, 14.205], [2.236, 6.692, 14.832], [0.41, 1.311, 15.47], [-0.415, 7.6, 15.468], [1.319, 3.984, 15.519], [-1.326, 4.927, 15.524], [0.534, 5.789, 16.883], [-0.537, 3.123, 16.888], [3.124, 4.934, 16.942], [-3.129, 3.976, 16.946], [-2.235, 6.692, 16.949], [-0.446, 7.571, 18.395], [0.446, 1.338, 18.393], [2.232, 6.688, 18.416], [1.33, 4.001, 18.407], [-1.329, 4.914, 18.408], [-2.236, 6.691, 19.886], [-3.138, 4.01, 19.888], [0.449, 5.782, 19.908], [-0.447, 3.126, 19.892], [3.135, 4.904, 19.89], [-0.453, 7.582, 21.371], [-1.338, 4.901, 21.377], [2.237, 6.69, 21.37], [1.344, 4.001, 21.388], [0.447, 1.34, 21.374], [-2.227, 6.68, 22.876], [-3.127, 4.02, 22.825], [0.449, 5.8, 22.859], [-0.457, 3.102, 22.885], [3.128, 4.917, 22.864], [-0.414, 7.602, 24.316], [-1.359, 4.884, 24.349], [2.224, 6.707, 24.363], [1.332, 4.008, 24.328], [0.453, 1.32, 24.378]]}, "structure_relaxed_in_r2scan": {"lattice_angstrom": [[4.468, 4.468, 0.0], [-4.468, 4.468, 0.0], [-3.078, -0.809, 42.997]], "species": ["Ni", "Ni", "Ni", "Ni", "Ni", "Ga", "Ga", "Ga", "Ga", "Ga", "Ni", "Ni", "Te", "Te", "Cd", "Cd", "Te", "Te", "Zn", "Zn", "Te", "Te", "Cd", "Cd", "Te", "Te", "Zn", "Zn", "Te", "Te", "Cd", "Cd", "Te", "Te", "Zn", "Zn", "Te", "Te", "Cd", "Cd", "Te", "Te", "Zn", "Zn", "Te", "Te", "Ni", "Cd", "Ga", "Ga", "Ga", "Ga", "Ni", "Ni", "Ni", "Ni", "Ni", "Ga", "Ga", "Ga", "Ga", "Ga", "Ni", "Ni", "Ni", "Ni", "Ni", "Ga", "Ga", "Ga", "Ga", "Ga", "Ni", "Ni", "Ni", "Ni", "Ni", "Ga", "Ga", "Ga", "Ga", "Ga"], "cartesian_positions_angstrom": [[-0.957, 2.128, -17.231], [0.916, 7.57, -17.247], [2.647, 3.904, -17.224], [-2.754, 5.667, -17.191], [-0.092, 4.832, -17.108], [1.688, 5.858, -15.755], [0.805, 2.897, -15.73], [-1.834, 3.91, -15.713], [-0.005, 0.358, -15.68], [-0.896, 6.612, -15.598], [2.541, 4.035, -14.678], [0.03, 4.71, -14.339], [-2.162, 4.486, -12.98], [1.777, 4.489, -12.463], [-2.132, 2.418, -11.08], [-2.208, 6.591, -11.023], [0.048, 6.715, -9.332], [0.016, 2.193, -9.274], [-0.018, -0.029, -7.823], [0.012, 4.471, -7.858], [2.234, 4.468, -6.376], [-2.234, 4.468, -6.376], [2.234, 2.234, -4.653], [2.234, 6.702, -4.653], [0.0, 6.702, -2.929], [0.0, 2.234, -2.929], [0.0, 0.0, -1.464], [0.0, 4.468, -1.464], [2.234, 4.468, 0.0], [-2.234, 4.468, 0.0], [2.234, 2.234, 1.724], [2.234, 6.702, 1.724], [0.0, 6.702, 3.447], [0.0, 2.234, 3.447], [0.0, 0.0, 4.912], [0.0, 4.468, 4.912], [2.234, 4.468, 6.376], [-2.234, 4.468, 6.376], [2.231, 2.234, 8.111], [2.23, 6.702, 8.089], [-0.021, 2.214, 9.833], [0.01, 6.71, 9.834], [-0.009, 4.461, 11.262], [-0.01, 8.93, 11.313], [-2.209, 4.542, 12.77], [2.179, 4.368, 12.772], [-2.228, 6.685, 14.199], [2.235, 6.693, 14.868], [0.411, 1.322, 15.471], [-0.41, 7.59, 15.481], [1.335, 3.971, 15.526], [-1.327, 4.947, 15.53], [0.56, 5.76, 16.889], [-0.551, 3.156, 16.872], [3.143, 4.931, 16.955], [-3.145, 3.985, 16.966], [-2.232, 6.694, 16.956], [-0.442, 7.565, 18.41], [0.444, 1.348, 18.397], [2.238, 6.691, 18.415], [1.331, 3.997, 18.431], [-1.322, 4.924, 18.424], [-2.24, 6.69, 19.87], [-3.119, 4.02, 19.866], [0.464, 5.782, 19.915], [-0.455, 3.121, 19.883], [3.132, 4.91, 19.881], [-0.457, 7.585, 21.345], [-1.335, 4.901, 21.366], [2.245, 6.694, 21.374], [1.351, 3.991, 21.38], [0.45, 1.352, 21.365], [-2.224, 6.677, 22.882], [-3.126, 4.027, 22.792], [0.45, 5.798, 22.814], [-0.454, 3.107, 22.919], [3.148, 4.912, 22.851], [-0.396, 7.598, 24.276], [-1.371, 4.887, 24.331], [2.222, 6.702, 24.333], [1.338, 4.028, 24.291], [0.462, 1.303, 24.365]]}}, {"contact_face": "(100)", "contact_strains_percent": [3.5, 3.5], "area_angstrom2": 79.8, "formula": "Cd16Ga45Ni46Te36Zn16", "electron_barrier_eV": 0.81, "hole_barrier_eV": 0.67, "interface_energy_J_per_m2": 1.09, "rough_electron_barriers_at_the_semiconductors_upper_and_lower_faces_from_the_field_in_its_middle_eV": [0.92, 0.7], "k_mesh": [4, 4, 1], "largest_force_eV_per_angstrom": 0.048, "relaxation_settled": true, "thickest_mixed_layer_angstrom": 0.0, "contact_atoms": 91, "contact_atoms_over_3.6_angstrom_from_the_semiconductors": 67, "structure_from_the_learned_potential": {"lattice_angstrom": [[8.936, 0.0, 0.0], [0.0, 8.936, 0.0], [-0.066, 2.701, 42.091]], "species": ["Ni", "Ni", "Ni", "Ni", "Ni", "Ni", "Ni", "Ni", "Ni", "Ga", "Ga", "Ga", "Ga", "Ga", "Ga", "Ga", "Ga", "Ga", "Ni", "Ni", "Ni", "Ni", "Te", "Te", "Te", "Te", "Cd", "Cd", "Cd", "Cd", "Te", "Te", "Te", "Te", "Zn", "Zn", "Zn", "Zn", "Te", "Te", "Te", "Te", "Cd", "Cd", "Cd", "Cd", "Te", "Te", "Te", "Te", "Zn", "Zn", "Zn", "Zn", "Te", "Te", "Te", "Te", "Cd", "Cd", "Cd", "Cd", "Te", "Te", "Te", "Te", "Zn", "Zn", "Zn", "Zn", "Te", "Te", "Te", "Te", "Cd", "Cd", "Cd", "Cd", "Te", "Te", "Te", "Te", "Zn", "Zn", "Zn", "Te", "Te", "Te", "Zn", "Te", "Ni", "Ni", "Ni", "Ni", "Ni", "Ni", "Ga", "Ga", "Ga", "Ga", "Ga", "Ga", "Ga", "Ga", "Ga", "Ni", "Ni", "Ni", "Ni", "Ni", "Ni", "Ni", "Ni", "Ni", "Ga", "Ga", "Ga", "Ga", "Ga", "Ga", "Ga", "Ga", "Ga", "Ni", "Ni", "Ni", "Ni", "Ni", "Ni", "Ni", "Ni", "Ni", "Ga", "Ga", "Ga", "Ga", "Ga", "Ga", "Ga", "Ga", "Ga", "Ni", "Ni", "Ni", "Ni", "Ni", "Ni", "Ni", "Ni", "Ni", "Ga", "Ga", "Ga", "Ga", "Ga", "Ga", "Ga", "Ga", "Ga"], "cartesian_positions_angstrom": [[7.391, 5.395, -17.124], [1.568, 8.017, -17.122], [7.397, 8.204, -17.112], [1.507, 5.19, -17.117], [4.466, 2.243, -17.08], [4.396, 8.31, -17.04], [4.527, 5.074, -17.043], [1.38, 2.416, -16.91], [7.538, 2.031, -16.925], [6.001, 3.534, -15.704], [2.94, 0.936, -15.705], [5.959, 0.722, -15.647], [2.957, 3.746, -15.645], [-0.023, 3.838, -15.596], [3.075, 6.564, -15.609], [5.854, 6.831, -15.605], [8.944, 0.616, -15.596], [0.001, 6.703, -15.488], [7.264, 5.183, -14.674], [1.673, 8.221, -14.672], [4.314, 8.376, -14.379], [4.613, 5.022, -14.382], [6.463, 0.057, -12.943], [2.465, 4.412, -12.945], [6.361, 4.642, -12.513], [2.571, 8.766, -12.509], [6.595, 2.186, -11.1], [2.351, 2.288, -11.095], [2.285, 6.46, -10.965], [6.652, 6.949, -10.963], [8.939, 2.233, -9.449], [8.936, 6.702, -9.334], [4.472, 2.232, -9.244], [4.467, 6.7, -9.207], [0.015, 0.034, -7.871], [-0.013, 4.433, -7.873], [4.458, 0.006, -7.794], [4.48, 4.458, -7.794], [6.702, 8.936, -6.376], [6.702, 4.468, -6.376], [2.234, 0.0, -6.376], [2.234, 4.468, -6.376], [6.702, 6.702, -4.653], [6.702, 2.234, -4.653], [2.234, 6.702, -4.653], [2.234, 2.234, -4.653], [8.936, 6.702, -2.929], [0.0, 2.234, -2.929], [4.468, 6.702, -2.929], [4.468, 2.234, -2.929], [0.0, 0.0, -1.464], [0.0, 4.468, -1.464], [4.468, 0.0, -1.464], [4.468, 4.468, -1.464], [6.702, 8.936, 0.0], [6.702, 4.468, 0.0], [2.234, 0.0, 0.0], [2.234, 4.468, 0.0], [6.702, 6.702, 1.724], [6.702, 2.234, 1.724], [2.234, 6.702, 1.724], [2.234, 2.234, 1.724], [8.936, 6.702, 3.447], [0.0, 2.234, 3.447], [4.468, 6.702, 3.447], [4.468, 2.234, 3.447], [0.0, 0.0, 4.912], [0.0, 4.468, 4.912], [4.468, 0.0, 4.912], [4.468, 4.468, 4.912], [6.702, 8.936, 6.376], [6.702, 4.468, 6.376], [2.234, 0.0, 6.376], [2.234, 4.468, 6.376], [6.764, 6.694, 8.141], [6.819, 2.222, 8.059], [2.191, 6.682, 8.146], [2.129, 2.233, 8.072], [8.931, 2.646, 9.783], [4.48, 2.164, 9.65], [4.478, 6.651, 9.869], [8.936, 6.732, 10.028], [8.942, 0.293, 10.742], [4.617, 4.327, 11.152], [4.416, 8.962, 11.225], [6.794, 0.252, 12.392], [2.295, 3.98, 12.444], [2.088, 0.236, 12.545], [8.843, 6.281, 12.842], [6.616, 4.17, 12.859], [4.34, 4.805, 14.109], [1.616, 2.182, 14.189], [7.24, 1.959, 14.228], [1.257, 7.709, 14.386], [7.48, 7.97, 14.396], [1.535, 4.968, 14.478], [5.92, 6.388, 15.262], [3.058, 6.526, 15.374], [8.819, 3.452, 15.418], [8.96, 0.623, 15.42], [2.822, 0.384, 15.455], [5.854, 0.413, 15.471], [5.793, 3.412, 15.505], [8.717, 6.243, 15.531], [3.048, 3.452, 15.597], [4.514, 5.122, 16.807], [4.334, 1.738, 16.84], [7.331, 2.022, 16.847], [1.525, 2.015, 16.87], [4.41, 7.944, 16.86], [7.458, 7.936, 16.919], [1.31, 7.836, 16.934], [7.298, 4.827, 16.975], [1.417, 4.937, 16.978], [2.923, 6.449, 18.206], [2.988, 3.49, 18.235], [2.85, 0.374, 18.25], [8.795, 6.354, 18.272], [8.893, 3.415, 18.23], [8.893, 0.544, 18.197], [5.95, 6.473, 18.219], [5.774, 3.389, 18.232], [5.916, 0.462, 18.236], [1.432, 4.946, 19.598], [1.498, 1.971, 19.602], [1.331, 7.866, 19.593], [7.332, 4.818, 19.631], [7.367, 1.98, 19.579], [7.411, 7.983, 19.604], [4.434, 5.011, 19.577], [4.32, 1.88, 19.597], [4.45, 7.892, 19.622], [2.91, 6.438, 20.942], [2.916, 3.497, 20.958], [2.909, 0.382, 20.97], [8.792, 6.398, 20.964], [8.92, 3.409, 20.958], [8.888, 0.511, 20.947], [5.963, 6.406, 20.962], [5.822, 3.411, 20.951], [5.864, 0.499, 20.965], [1.368, 4.997, 22.312], [1.503, 1.907, 22.332], [1.362, 7.874, 22.271], [7.415, 4.815, 22.325], [7.37, 1.974, 22.28], [7.351, 7.999, 22.324], [4.409, 4.967, 22.308], [4.31, 1.983, 22.327], [4.477, 7.837, 22.331], [2.894, 6.417, 23.657], [2.832, 3.515, 23.687], [2.987, 0.373, 23.686], [8.776, 6.438, 23.708], [8.954, 3.401, 23.71], [8.876, 0.484, 23.678], [6.0, 6.368, 23.688], [5.87, 3.443, 23.661], [5.802, 0.529, 23.689]]}, "structure_relaxed_in_r2scan": {"lattice_angstrom": [[8.936, 0.0, 0.0], [0.0, 8.936, 0.0], [-0.068, 2.698, 42.141]], "species": ["Ni", "Ni", "Ni", "Ni", "Ni", "Ni", "Ni", "Ni", "Ni", "Ga", "Ga", "Ga", "Ga", "Ga", "Ga", "Ga", "Ga", "Ga", "Ni", "Ni", "Ni", "Ni", "Te", "Te", "Te", "Te", "Cd", "Cd", "Cd", "Cd", "Te", "Te", "Te", "Te", "Zn", "Zn", "Zn", "Zn", "Te", "Te", "Te", "Te", "Cd", "Cd", "Cd", "Cd", "Te", "Te", "Te", "Te", "Zn", "Zn", "Zn", "Zn", "Te", "Te", "Te", "Te", "Cd", "Cd", "Cd", "Cd", "Te", "Te", "Te", "Te", "Zn", "Zn", "Zn", "Zn", "Te", "Te", "Te", "Te", "Cd", "Cd", "Cd", "Cd", "Te", "Te", "Te", "Te", "Zn", "Zn", "Zn", "Te", "Te", "Te", "Zn", "Te", "Ni", "Ni", "Ni", "Ni", "Ni", "Ni", "Ga", "Ga", "Ga", "Ga", "Ga", "Ga", "Ga", "Ga", "Ga", "Ni", "Ni", "Ni", "Ni", "Ni", "Ni", "Ni", "Ni", "Ni", "Ga", "Ga", "Ga", "Ga", "Ga", "Ga", "Ga", "Ga", "Ga", "Ni", "Ni", "Ni", "Ni", "Ni", "Ni", "Ni", "Ni", "Ni", "Ga", "Ga", "Ga", "Ga", "Ga", "Ga", "Ga", "Ga", "Ga", "Ni", "Ni", "Ni", "Ni", "Ni", "Ni", "Ni", "Ni", "Ni", "Ga", "Ga", "Ga", "Ga", "Ga", "Ga", "Ga", "Ga", "Ga"], "cartesian_positions_angstrom": [[7.395, 5.429, -17.138], [1.59, 7.995, -17.125], [7.389, 8.2, -17.106], [1.508, 5.191, -17.116], [4.475, 2.243, -17.059], [4.4, 8.341, -17.053], [4.522, 5.038, -17.072], [1.378, 2.43, -16.929], [7.53, 2.004, -16.945], [6.007, 3.539, -15.707], [2.942, 0.936, -15.696], [5.956, 0.722, -15.63], [2.957, 3.735, -15.638], [-0.052, 3.812, -15.639], [3.095, 6.568, -15.607], [5.832, 6.827, -15.604], [8.972, 0.636, -15.632], [0.006, 6.706, -15.511], [7.275, 5.188, -14.693], [1.669, 8.218, -14.683], [4.304, 8.378, -14.357], [4.619, 5.017, -14.376], [6.461, 0.06, -12.944], [2.462, 4.41, -12.95], [6.372, 4.63, -12.534], [2.553, 8.782, -12.518], [6.582, 2.181, -11.103], [2.356, 2.298, -11.099], [2.289, 6.468, -10.974], [6.646, 6.935, -10.972], [8.936, 2.235, -9.456], [8.935, 6.701, -9.338], [4.47, 2.235, -9.239], [4.467, 6.701, -9.202], [0.015, 0.036, -7.882], [-0.015, 4.432, -7.881], [4.456, 0.009, -7.797], [4.48, 4.458, -7.796], [6.702, 8.936, -6.376], [6.702, 4.468, -6.376], [2.234, 0.0, -6.376], [2.234, 4.468, -6.376], [6.702, 6.702, -4.653], [6.702, 2.234, -4.653], [2.234, 6.702, -4.653], [2.234, 2.234, -4.653], [8.936, 6.702, -2.929], [0.0, 2.234, -2.929], [4.468, 6.702, -2.929], [4.468, 2.234, -2.929], [0.0, 0.0, -1.464], [0.0, 4.468, -1.464], [4.468, 0.0, -1.464], [4.468, 4.468, -1.464], [6.702, 8.936, 0.0], [6.702, 4.468, 0.0], [2.234, 0.0, 0.0], [2.234, 4.468, 0.0], [6.702, 6.702, 1.724], [6.702, 2.234, 1.724], [2.234, 6.702, 1.724], [2.234, 2.234, 1.724], [8.936, 6.702, 3.447], [0.0, 2.234, 3.447], [4.468, 6.702, 3.447], [4.468, 2.234, 3.447], [0.0, 0.0, 4.912], [0.0, 4.468, 4.912], [4.468, 0.0, 4.912], [4.468, 4.468, 4.912], [6.702, 8.936, 6.376], [6.702, 4.468, 6.376], [2.234, 0.0, 6.376], [2.234, 4.468, 6.376], [6.748, 6.698, 8.15], [6.807, 2.22, 8.055], [2.211, 6.682, 8.145], [2.123, 2.233, 8.066], [8.923, 2.649, 9.766], [4.469, 2.165, 9.642], [4.476, 6.662, 9.88], [8.948, 6.724, 10.006], [8.932, 0.298, 10.743], [4.631, 4.32, 11.15], [4.397, 8.98, 11.244], [6.779, 0.245, 12.382], [2.276, 4.023, 12.406], [2.076, 0.264, 12.567], [8.851, 6.329, 12.812], [6.617, 4.18, 12.856], [4.341, 4.809, 14.081], [1.639, 2.264, 14.135], [7.23, 1.968, 14.198], [1.266, 7.674, 14.393], [7.485, 7.97, 14.385], [1.527, 4.964, 14.453], [5.913, 6.406, 15.271], [3.06, 6.517, 15.392], [8.823, 3.436, 15.407], [8.973, 0.627, 15.39], [2.813, 0.362, 15.422], [5.86, 0.404, 15.45], [5.771, 3.4, 15.497], [8.704, 6.246, 15.526], [3.062, 3.461, 15.592], [4.522, 5.146, 16.809], [4.324, 1.693, 16.782], [7.326, 2.018, 16.84], [1.549, 2.004, 16.865], [4.43, 7.931, 16.854], [7.461, 7.954, 16.915], [1.296, 7.822, 16.935], [7.292, 4.805, 16.935], [1.406, 4.941, 16.948], [2.918, 6.442, 18.2], [2.982, 3.502, 18.221], [2.855, 0.357, 18.232], [8.782, 6.352, 18.257], [8.9, 3.406, 18.209], [8.893, 0.545, 18.184], [5.966, 6.466, 18.215], [5.764, 3.388, 18.208], [5.914, 0.464, 18.218], [1.419, 4.952, 19.596], [1.524, 1.971, 19.598], [1.324, 7.857, 19.592], [7.345, 4.788, 19.627], [7.355, 1.989, 19.565], [7.411, 7.995, 19.611], [4.444, 5.016, 19.559], [4.311, 1.875, 19.572], [4.465, 7.896, 19.626], [2.912, 6.428, 20.955], [2.911, 3.505, 20.974], [2.925, 0.377, 20.982], [8.783, 6.391, 20.988], [8.923, 3.4, 20.982], [8.892, 0.524, 20.954], [5.97, 6.393, 20.982], [5.819, 3.413, 20.958], [5.848, 0.509, 20.976], [1.354, 5.008, 22.376], [1.523, 1.892, 22.35], [1.364, 7.873, 22.298], [7.422, 4.785, 22.39], [7.35, 1.971, 22.314], [7.353, 8.035, 22.337], [4.417, 4.959, 22.336], [4.308, 2.009, 22.369], [4.484, 7.811, 22.372], [2.896, 6.405, 23.702], [2.825, 3.51, 23.744], [2.998, 0.372, 23.733], [8.761, 6.45, 23.75], [8.965, 3.374, 23.757], [8.883, 0.494, 23.724], [6.011, 6.371, 23.737], [5.861, 3.442, 23.711], [5.783, 0.524, 23.741]]}}], "notes_on_the_results": {"notes": ["in cell 2 the two interfaces together are rich in the semiconductor's anions, as the search could choose among a face's endings and add atoms; a real contact with fewer to draw on could have another barrier", "the search could add or remove atoms at the chemical potentials given, as if from a reservoir, and the interface energy includes what that gained; had the two crystals been their only source, with pure elements left over or the alloy's proportions shifted, the same cells would give 1.29 J/m², or less if those elements reacted in turn", "along (001) this ordered alloy is a stack of pure planes, and the search tried only three of each face's four endings, so which parent compound's layer meets the contact, and a surplus of up to a plane, may come from that limit or from only a slight preference"]}, "run_times": ["structure search with the learned potential PET-MAD, 2 runs (82 to 159 atoms): 586 to 767 s each on 16 vCPUs (AMD EPYC).", "r²SCAN relaxation in our DFT code, 2 runs (82 to 159 atoms): 88 to 304 s each on 16 vCPUs (AMD EPYC).", "r²SCAN single point in our DFT code (82 atoms): 259 s on 16 vCPUs (AMD EPYC).", "r²SCAN single point in our DFT code (159 atoms): 261 s on 60 vCPUs (Intel Xeon)."]}